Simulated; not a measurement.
{"formula": "Sc2.25Zr0.75Fe2Si3", "space_group": "Cmcm", "property": "random alloy", "of": {"alloy": "(Sc1-xZrx)3Fe2Si3", "x": 0.25}, "method": {"name": "r²SCAN on a special quasirandom cell of 64 atoms, at 0 K and without the entropy of mixing", "program": "The DFT code, and icet 4.0 for the arrangement", "known_error": "We have no test on such alloys, and in our tests on eight alloys of two metals, the mixing energy missed the measured or fitted one by 17 meV per atom on average, and by 48 in Cu–Au."}, "notes": ["In our tests on small cells of metals, the k-points left errors of up to 4 meV per atom in the mixing energy. That couldn't be checked here, and the error may be larger.", "In our tests on metals, r²SCAN made strong magnets' moments 14% too large on average, and gave moments to many that have no magnetic order, which can also shift a mixing energy.", "Zr is spread evenly over 2 kinds of site, though real atoms may prefer one.", "r²SCAN puts the magnetic metals Cr, Fe and Co too low in energy beside many of their compounds, so one that has been made can seem unstable, most of all where that element is among its competing phases. In our tests, the formation energies of CoSb, Co₂P, Zr₂Co, HfCo₂, FeGe, FeSi and Cr₃Si lay about 0.1 to 0.2 eV per atom above measured ones, but those of Pt's alloys with Cr or Fe (CrPt₃, FePt, FePt₃ and Fe₃Pt) lay about as far below."], "values": {"mixing_energy_meV_per_atom": 13.7, "interaction_parameter_eV_per_shared_site": 0.194, "formation_energy_eV_per_atom": -0.679, "net_spin_moment_μB_per_atom": 0.0, "mean_sizes_of_spin_moments_in_atomic_spheres_μB": {"Zr": 0.06, "Fe": 1.78}, "density_g_per_cm3": 4.75, "volume_Å3_per_atom": 15.97, "volume_above_vegards_law_percent": -0.2}, "structure": {"cell": {"a": 3.949, "b": 9.95, "c": 13.009}, "sites": [[{"Sc": 0.75, "Zr": 0.25}, "4c", 0, 0.1357, 0.25], [{"Sc": 0.75, "Zr": 0.25}, "8f", 0, 0.4181, 0.1133], ["Fe", "8f", 0, 0.2838, 0.5826], ["Si", "4c", 0, 0.8318, 0.25], ["Si", "8f", 0, 0.113, 0.0411]], "relaxed_in": "r²SCAN", "starting_structure": "one between the relaxed Sc3Fe2Si3 and Zr3Fe2Si3, both begun in the structure of Sc3Fe2Si3, which is a calculated one from the Materials Project"}, "ground_state": {"method": "r²SCAN", "program": "dft", "energy_above_hull_meV_per_atom": 27}, "notes_on_the_results": {"notes": ["Among measured and predicted phases the hull is of Sc2FeSi2 (C2/m), ZrFeSi (Pnma) and ScFeSi (Pnma), and lies 13 meV per atom below the end members in this structure, from which the mixing energy is taken.", "The cell's spins were started in the antiferromagnetic order that was found for Sc3Fe2Si3. No other start was tried, so a lower state may exist, and a real alloy's spins may be disordered. The mixing energy is taken from each end member's own lowest state, which for Zr3Fe2Si3 is antiferromagnetic.", "The structure is the supercell's average, in Sc3Fe2Si3's symmetry, and the atoms lie up to 0.04 Å from its sites. A learned potential took the relaxation's first steps, and DFT finished it.", "The formation energy is relative to hcp Sc (ferromagnetic in r²SCAN, unlike the real metal; the moments lower that metal by about 40 meV per Sc atom), ω-Zr (lower in r²SCAN than its usual form), ferromagnetic bcc Fe and diamond Si."]}, "run_times": {"this_property": ["r²SCAN single point, 2 runs (16 atoms): 15 s (225 k-points, light settings) and 23 s (40 k-points, spin-polarised) on 4 vCPUs (AMD EPYC).", "r²SCAN single point, 25 runs (spin-polarised): from 12 s (16 atoms, 225 k-points, light settings) to 1.9 min (32 atoms, 240 k-points) on 16 vCPUs (AMD EPYC), summing to 15 min.", "r²SCAN relaxation, 9 runs (spin-polarised): from 31 s (16 atoms, 180 k-points, 8 steps) to 92 s (32 atoms, 80 k-points, 6 steps) on 16 vCPUs (AMD EPYC), summing to 8.7 min.", "r²SCAN relaxation, with its SCF unconverged (16 atoms, 160 k-points, spin-polarised, 1 step): 5.8 min on 16 vCPUs (AMD EPYC).", "r²SCAN relaxation (16 atoms, 160 k-points, spin-polarised, 7 steps): 21 min on 16 vCPUs (Intel Xeon).", "r²SCAN single point with band energies (16 atoms, 480 k-points, bands at 198 k-points, spin-polarised): 61 s on 16 vCPUs (AMD EPYC).", "The learned potential PET-OMat, first guess at the structure, which DFT may not use (16 atoms): 14 s on 4 vCPUs (Intel Xeon).", "r²SCAN single point, 2 runs (16 atoms): 28 s (40 k-points, spin-polarised) and 28 s (225 k-points, light settings) on 4 vCPUs (Intel Xeon).", "r²SCAN single point, 29 runs (spin-polarised): from 7 s (16 atoms, 225 k-points, light settings) to 6.6 min (64 atoms, 105 k-points) on 16 vCPUs, summing to 24 min.", "r²SCAN relaxation, 4 runs: from 14 s (16 atoms, 180 k-points, 7 steps) to 7.0 min (64 atoms, 60 k-points, spin-polarised, 6 steps) on 16 vCPUs, summing to 9.2 min.", "r²SCAN single point with band energies (32 atoms, 192 k-points, bands at 162 k-points, spin-polarised): 88 s on 16 vCPUs (AMD EPYC).", "The learned potential PET-OMat, relaxations of the shaken end members, with the choice of their supercell (64 atoms): 36 s on 4 vCPUs (AMD EPYC).", "icet and the learned potential PET-OMat, search for a special quasirandom structure, and its relaxation to start DFT from (64 atoms): 36 s on 4 vCPUs (AMD EPYC).", "Together these used 23 vCPU-hours.", "Its runs, timed or not, include those on its pure end members."]}}